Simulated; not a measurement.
{"formula": "V3Mn2Al3", "space_group": "Immm", "property": "magnetic ground state among collinear orders", "method": {"name": "r²SCAN", "program": "dft", "known_error": "On metals of V to Ni other than oxides and halides in our tests, it told rightly whether a magnet has a net moment or is an antiferromagnet in 82 of 96, made strong magnets' net moments 14% too large on average, and gave moments to 13 of 22 that have no magnetic order. Its competing phases and elements may have used any of our builds. Put on one zero, their energies agreed within 0.13 meV per atom in nine of ten, but about one magnetic run in fifty ended in another state."}, "notes": ["The moments are spins alone, and a site's is that within a sphere whose radius is about 0.4 of its atom's shortest bond.", "A label such as V1 counts that element's sites, in the structure's order.", "The polarisation is averaged over about 0.1 eV.", "Moments that are too large can reverse the polarisation's sign, as they do in iron.", "In our tests r²SCAN made most magnetic metals' net moments too large, a few by over half. A weak moment can be several times too large, and even a large one may not be real.", "r²SCAN's large moments on V made several metals' volumes over 5% too large in our tests."], "caution": "Some of these results are doubtful; see the notes after them.", "values": {"magnetic_order": "ferrimagnetic", "kind_of_order_is_decided_in_this_method": true, "net_moment_μB_per_formula_unit": 4.0, "magnetisation_T": 0.42, "site_moments_μB": {"V1": 1.66, "V2": -1.66, "Mn": 3.01}, "spin_polarisation_at_fermi_level_percent": 5, "list_of_orders": [{"order": "the ground state's order (spins opposed in all of the Mn–V2 pairs at 2.55 Å, all at 2.61 Å and none of the Mn–Mn pairs at 2.97 Å)", "energy_meV_per_magnetic_atom": 0}, {"order": "spins opposed in all of the Mn–V2 pairs at 2.55 Å, half at 2.61 Å and half of the Mn–Mn pairs at 2.97 Å", "energy_meV_per_magnetic_atom": 137}, {"order": "spins opposed in half of the Mn–V2 pairs at 2.55 Å, all at 2.61 Å and half of the Mn–Mn pairs at 2.97 Å (1.0 μB on V)", "energy_meV_per_magnetic_atom": 171}]}, "structure": {"cell": {"a": 4.164, "b": 4.242, "c": 12.692}, "sites": [["V", "2a", 0, 0, 0], ["V", "4j", 0.5, 0, 0.1321], ["Mn", "4i", 0, 0, 0.2477], ["Al", "2c", 0.5, 0.5, 0], ["Al", "4j", 0.5, 0, 0.3673]], "relaxed_in": "r²SCAN", "starting_structure": "a calculated one from the Alexandria database"}, "ground_state": {"method": "r²SCAN", "program": "dft", "energy_above_hull_meV_per_atom": 34}, "notes_on_the_results": {"notes": ["By their coarse meshes of k-points, the list's energies can be several meV off.", "Spins are opposed in all of the Mn–V2 pairs at 2.55 Å and in all at 2.61 Å.", "This is the lowest state found from 26 collinear starts. The list's distances and energies, per V or Mn atom, are from rougher runs with fewer k-points, on the structure relaxed from parallel spins. Some spins of a parallel start turned over by themselves, so there is no relaxed parallel state to compare with. The list leaves out further states, from +212 up."]}}